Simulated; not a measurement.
{"formula": "C16H14BaO8", "space_group": "C2/c", "property": "Bader charges", "method": {"name": "r²SCAN+rVV10, with Bader's analysis of the density", "program": "our DFT code", "known_error": "In our tests on over 100 crystals, our DFT code's and VASP's mean charges of an element differed by 0.01 e in the median, and by about 0.3 e at most, in perchlorates, where our DFT code's match a calculation with all the electrons."}, "notes": ["Sites are numbered by element in the order of the structure's list, and are given only where an element's atoms differ by 0.05 e or more.", "A Bader charge is not an oxidation state: in a salt it's usually smaller, and in an alloy it also counts how the atoms share the space.", "Our own script averages the atoms' charges, and gives any maximum of the density on a bond between two like atoms of a non-metal or metalloid to those atoms.", "The remaining notes are on the crystal's structure and ground state.", "The gap in r²SCAN+rVV10 is typically 20 to 30% too narrow, by our tests."], "caution": "The crystal's structure or ground state is in some doubt; see the notes after the results.", "structure": {"cell": {"a": 17.111, "b": 11.574, "c": 8.37, "beta": 100.66}, "sites": [["Ba", "4e", 0, 0.0698, 0.25], ["H", "8f", 0.034, 0.3216, 0.0388], ["H", "8f", 0.0759, 0.4734, 0.5835], ["H", "8f", 0.0955, 0.1891, 0.569], ["H", "8f", 0.1352, 0.2354, 0.4264], ["H", "8f", 0.1953, 0.4024, 0.4863], ["H", "8f", 0.2423, 0.1533, 0.7901], ["H", "8f", 0.2291, 0.0351, 0.1622], ["C", "8f", 0.0858, 0.3538, -0.0046], ["C", "8f", 0.0991, 0.1568, 0.8812], ["C", "8f", 0.1091, 0.4686, 0.0192], ["C", "8f", 0.1276, 0.279, 0.9112], ["C", "8f", 0.1756, 0.5094, 0.9628], ["C", "8f", 0.1937, 0.3211, 0.8509], ["C", "8f", 0.2177, 0.4359, 0.8793], ["C", "8f", 0.2434, 0.2469, 0.7678], ["O", "8f", 0.0694, 0.1059, 0.9886], ["O", "8f", 0.0844, 0.2258, 0.4611], ["O", "8f", 0.1052, 0.1109, 0.7466], ["O", "8f", 0.2141, 0.2127, 0.3203]], "relaxed_in": "r²SCAN+rVV10", "starting_structure": "a measured one from the Crystallography Open Database"}, "values": {"mean_charges_e": {"Ba": 1.71, "H": 0.24, "C": 0.31, "O": -1.26}, "charges_of_unlike_sites_e": {"H1": 0.11, "H2": 0.07, "H3": 0.63, "H4": 0.63, "H5": 0.09, "H6": 0.09, "H7": 0.09, "C1": -0.04, "C2": 1.73, "C3": -0.03, "C4": -0.05, "C5": -0.02, "C6": -0.05, "C7": -0.04, "C8": 0.99, "O1": -1.3, "O2": -1.28, "O3": -1.28, "O4": -1.2}, "mean_basin_volumes_Å3": {"Ba": 25.7, "H": 4.9, "C": 9.8, "O": 17.8}}, "ground_state": {"method": "r²SCAN+rVV10", "program": "our DFT code", "energy_above_hull_meV_per_atom": 186, "magnetic_order": "none"}, "notes_on_the_results": {"notes": ["The basins leave out 4% of the cell, where the density is under 0.001 electrons per bohr³.", "The remaining notes are on the crystal's structure and ground state.", "Its volume ends 9% smaller and its cell's a ends 7% shorter than in the measured structure from which it began. The calculation leaves out thermal and zero-point expansion."]}, "run_times": {"this_property": ["Our DFT code, r²SCAN+rVV10 single point with Bader charges (78 atoms, 60 k-points): 56 s on 16 vCPUs (AMD EPYC)."]}}